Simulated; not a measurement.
{"title": "Co-reactant's ligand exchange, on α-cristobalite SiO₂(101) with 4.9 single silanols per nm²: first Ni(iPr-amd)₂ binds at O–H and loses iPr-amd as HiPr-amd; and in this step NH₃ replaces the grafted group's iPr-amd with NH₂, releasing HiPr-amd", "sort": "co-reactant's ligand exchange", "process": "Steps of this sort occur in a co-reactant's half-cycle of atomic layer deposition. These molecules and this surface are one of many combinations that were calculated for comparison, and need not be a working process.", "equation": "O–Ni(iPr-amd)* + NH₃ → O–Ni(NH₂)* + HiPr-amd", "notation": "A star marks what is bound to the surface. The atoms before a grafted atom count the surface's hydrogens that its ligands have taken, and it may be bonded to more. iPr-amd is N,N'-diisopropylacetamidinato.", "surface": "α-cristobalite SiO₂(101) with 4.9 single silanols per nm², carrying the product of O–H* + Ni(iPr-amd)₂ → O–Ni(iPr-amd)* + HiPr-amd. As first prepared, its Ni atom was bonded to one O and one OH of the face's own", "molecules": ["Ni(iPr-amd)₂, bis(N,N'-diisopropylacetamidinato)nickel", "NH₃, ammonia", "HiPr-amd, N,N'-diisopropylacetamidine"], "series": [{"series": "on α-cristobalite SiO₂(101) with 4.9 single silanols per nm²: first M(iPr-amd)₂ binds at O–H and loses iPr-amd as HiPr-amd; and in this step NH₃ replaces the grafted group's iPr-amd with NH₂, releasing HiPr-amd", "what_changes": "the central atom M", "here": "Ni"}, {"series": "on α-cristobalite SiO₂(101) with 4.9 single silanols per nm²: first NiL₂ binds at O–H and loses L as HL; and in this step NH₃ replaces the grafted group's L with NH₂, releasing HL", "what_changes": "the ligand L", "here": "iPr-amd"}, {"series": "on α-cristobalite SiO₂(101) with 4.9 single silanols per nm²: first Ni(iPr-amd)₂ binds at O–H and loses iPr-amd as HiPr-amd; and in this step HY replaces the grafted group's iPr-amd with Y, releasing HiPr-amd", "what_changes": "the molecule HY", "here": "NH₃"}], "method": {"slab": "The slab was cut from the bulk crystal, with two sheets of tetrahedra. Its lowest layers are held at the bulk's places, and their cut bonds are capped with H. Its top was annealed with the learned potential PET-MAD-S 1.6, and r²SCAN+rVV10 then chose among several forms. The cell has r²SCAN+rVV10's own lattice constants. For this record DFT relaxed all but the 40 held atoms of the slab's 139 (NiSi₃₂C₈H₃₂N₂O₆₄), in a periodic cell of 12.86 by 12.86 Å at 99° (1.63 nm²) that is 27.5 Å high.", "dft": "Plane-wave PAW DFT in our DFT code, with a cutoff of 540 eV (around which the plane waves fade out), the Γ point alone, Gaussian smearing of 0.01 eV and a dipole correction. Each gas is one molecule in a box, at the same cutoff. Structures were converged on r²SCAN+rVV10's own forces, to 0.03 eV/Å unless a doubt says otherwise, by our optimiser, in which a learned potential only chooses the next point. Each energy is then a single point with a search for lower electronic states, magnetic ones included. The values in HSE06-D3(BJ), rev-vdW-DF2, RPBE and ωB97M-V are such single points on r²SCAN+rVV10's structures, and not those methods' own minima or saddles. RPBE has no dispersion term, so can put a state that dispersion binds, as it does a large adsorbed molecule, far too high. The values on a finer k-mesh are single points on the same structures. VASP 6.6.1 repeated r²SCAN+rVV10's single points, with its own PAW datasets and a cutoff of 600 eV.", "search": "Paths were searched with the potential PET-MAD (PET-MAD-S 1.6, learned from r²SCAN without spin), with D3(BJ) added. From 6 choices of reacting atoms it relaxed 275 poses with the bonds half made, tried to climb from 33 of them to saddles, and drove the bonds from 20 other starts, and found 15 paths, repeats included. The choices were of these sorts: at the grafted Ni, with the molecule's hydrogen going straight to the iPr-amd; at the grafted Ni, with the molecule's proton passed on by an OH bonded to one Si; at the grafted Ni, with the molecule's proton passed on by an OH bonded to one Ni and one Si. A second learned potential made 176 further searches for saddles and relaxed 200 poses of the adsorbed gas. The path that is given began as the second potential's proposal. 6 of the lowest paths were then tried in DFT. The record gives one that runs downhill from the gas if there is one, and otherwise the lowest, preferring those without side reactions. Each saddle has a negative curvature in DFT, and was followed down on both sides. A lower path, or another reaction altogether, may exist. Any barrier between the gas and the path's start wasn't searched for in DFT.", "zero_point_terms": "They are harmonic, from the vibrations of 15 atoms at and around the reacting bonds, with all the others held. Each is for r²SCAN+rVV10's own states, and needn't suit a method whose value is between others. None is given for a value whose free molecule isn't wholly among those atoms.", "warnings": "The optimiser's points go through the program's interface for dynamics, which can warn of a trajectory's energy whenever the search jumps to an unrelated structure. A real change of electronic state at a given structure shows against its single point, and is then listed as a doubt."}, "known_errors": ["This sort of step missed our check against measurements. Against 4 measured apparent activation energies, of silanes with silica's OH and of water with Al–CH₃, with zero-point terms added, r²SCAN+rVV10 was off by 0.27 eV on average (31% of their mean size), and too low in 2. On the same structures the error was 0.26 eV (30%) in HSE06-D3(BJ), 0.28 eV (33%) in rev-vdW-DF2, 0.48 eV (56%) in RPBE. Of 5 differences over 0.3 eV between those cases, r²SCAN+rVV10 had the right sign in 3, and was off by 0.45 eV (55%) on average. One reference was measured in supercritical CO₂, and one is our slope through two measured rates. No barrier of a metal precursor, or on a nitride, was checked. As a rough test of energies, one molecule's ligand exchanges in r²SCAN+rVV10 released this share of a whole cycle's measured heat, which includes the film's condensation: 72% for Al₂O₃.", "In 97 random steps of this kind, searched with one potential, a second search with twice the tries found a path more than 0.1 eV lower, or one with no barrier, in 16, where barriers averaged 0.9 eV. Three slower ones hadn't ended, and neither search can find a mechanism that wasn't among its routes.", "On our structures, mostly of non-metals, VASP's single points repeated 133 of r²SCAN+rVV10's barriers to 0.008 eV on average (1% of their mean size), and 159 reaction energies to 0.012 eV (1%). A finer k-mesh moved such values by under 0.01 eV on average (under 1%), and by 0.17 eV at most.", "Energies are electronic ones, extrapolated to no smearing, with no zero-point, thermal or entropy terms and no spin–orbit coupling. They hold for this slab and coverage, and the slab's size wasn't varied for this case."], "doubts": ["Some of these results are doubtful; see the notes after them."], "reacting_bonds": {"site_and_mechanism": "at the grafted Ni, with the molecule's hydrogen going straight to the iPr-amd", "bonds_to_form": ["H141–N116", "Ni112–N140"], "bonds_to_break": ["N140–H141"], "bonds_free_to_break_or_stay": ["Ni112–N116", "Ni112–N119"]}, "outcome": "One saddle was found on the path.", "values": [{"quantity": "barrier", "definition": "The energy of the saddle less that of the adsorbed complex. The path itself starts 0.74 eV above the latter, and no barrier between those two was calculated.", "eV": {"r²SCAN+rVV10": 1.0, "HSE06-D3(BJ)": 0.94, "rev-vdW-DF2": 0.93, "RPBE": 0.72, "ωB97M-V": 1.08, "r²SCAN+rVV10 on a finer k-mesh": 1.0, "r²SCAN+rVV10 in VASP": 1.0}, "agreement": "The slab's 4 methods with dispersion span 0.15 eV, or 15% of r²SCAN+rVV10's value.", "zero_point_term_to_add_eV": {"r²SCAN+rVV10": -0.13}}, {"quantity": "saddle's energy from the gas", "definition": "The energy of the saddle less that of the reactants apart. It's negative where the saddle lies below the gas's level.", "eV": {"r²SCAN+rVV10": -0.11, "HSE06-D3(BJ)": 0.13, "rev-vdW-DF2": -0.65, "RPBE": -0.04, "ωB97M-V": 0.17, "r²SCAN+rVV10 on a finer k-mesh": -0.11}, "agreement": "The slab's 4 methods with dispersion disagree on the sign, and span 0.82 eV, or 745% of r²SCAN+rVV10's value. RPBE, without dispersion, has the same sign as r²SCAN+rVV10.", "zero_point_term_to_add_eV": {"r²SCAN+rVV10": 0.02}}, {"quantity": "reverse barrier", "definition": "The energy of the saddle less that of the path's end.", "eV": {"r²SCAN+rVV10": 0.13, "HSE06-D3(BJ)": 0.08, "rev-vdW-DF2": 0.15, "RPBE": 0.15, "ωB97M-V": 0.18, "r²SCAN+rVV10 on a finer k-mesh": 0.13, "r²SCAN+rVV10 in VASP": 0.13}, "agreement": "The slab's 4 methods with dispersion span 0.10 eV, or 77% of r²SCAN+rVV10's value.", "zero_point_term_to_add_eV": {"r²SCAN+rVV10": -0.12}}, {"quantity": "largest rise", "definition": "Each method's own largest rise from one state to a later one, between the reactants and the products, among the states that it calculated. In r²SCAN+rVV10 it's from the adsorbed complex to the products apart.", "eV": null, "withheld_because": ["The single point of the surface after the step, whose energy is the one used, lies 0.49 eV below the run that made its structure, so the two are probably in different electronic states."]}, {"quantity": "adsorption energy", "definition": "The energy of the adsorbed complex less that of the reactants apart. It's negative where the gas binds, before it reacts. Only places near the reacting sites were searched.", "eV": {"r²SCAN+rVV10": -1.11, "HSE06-D3(BJ)": -0.81, "rev-vdW-DF2": -1.57, "RPBE": -0.76, "ωB97M-V": -0.91, "r²SCAN+rVV10 on a finer k-mesh": -1.11}, "agreement": "The slab's 4 methods with dispersion agree on the sign, and span 0.76 eV, or 68% of r²SCAN+rVV10's value. RPBE, without dispersion, has the same sign as r²SCAN+rVV10.", "zero_point_term_to_add_eV": {"r²SCAN+rVV10": 0.15}}, {"quantity": "reaction energy", "definition": "The energy of the products apart less that of the reactants apart. It's negative where the step releases energy. The surface after was relaxed from this path's end, and may not be in its lowest form.", "eV": null, "withheld_because": ["The single point of the surface after the step, whose energy is the one used, lies 0.49 eV below the run that made its structure, so the two are probably in different electronic states."]}, {"quantity": "reaction energy before anything leaves", "definition": "The energy of the path's end less that of the reactants apart.", "eV": {"r²SCAN+rVV10": -0.25, "HSE06-D3(BJ)": 0.05, "rev-vdW-DF2": -0.8, "RPBE": -0.19, "ωB97M-V": -0.02, "r²SCAN+rVV10 on a finer k-mesh": -0.25}, "agreement": "The slab's 4 methods with dispersion disagree on the sign, and span 0.85 eV, or 340% of r²SCAN+rVV10's value. RPBE, without dispersion, has the same sign as r²SCAN+rVV10.", "zero_point_term_to_add_eV": {"r²SCAN+rVV10": 0.14}}, {"quantity": "desorption energy of what leaves", "definition": "The energy of the products apart less that of the path's end. It includes the surface's relaxation afterwards, and no barrier to it was searched for.", "eV": null, "withheld_because": ["The single point of the surface after the step, whose energy is the one used, lies 0.49 eV below the run that made its structure, so the two are probably in different electronic states."]}], "rate_constants": {"about": "log₁₀ of rates in s⁻¹ over one saddle at one site, by harmonic transition-state theory. Each takes its method's energies, and r²SCAN+rVV10's quantum vibrations of the atoms that the zero-point terms cover, with those under 50 cm⁻¹ raised to that. The spread is that of the methods with dispersion. It isn't the whole error, since tunnelling, other paths, anharmonic motion and the other atoms' entropy are left out. None is given where a barrier is too low for the theory, or from a molecule that the method binds by under 3kT. They haven't been checked against measurements, and aren't rates of growth or etching.", "tables": [{"of": "From the gas over the saddle. It's for a free site and an ideal gas at 1 Torr, and holds while adsorbed molecules mostly desorb again. None is given where they would mostly fill the site. The products lie above this saddle, so the whole step can be far slower.", "rates": [{"celsius": 100, "log10_per_second": {"r²SCAN+rVV10": null, "HSE06-D3(BJ)": -0.2, "rev-vdW-DF2": null, "RPBE": 2.1, "ωB97M-V": -0.6}}, {"celsius": 200, "log10_per_second": {"r²SCAN+rVV10": 2.8, "HSE06-D3(BJ)": 0.1, "rev-vdW-DF2": null, "RPBE": 2.0, "ωB97M-V": -0.2}}, {"celsius": 300, "log10_per_second": {"r²SCAN+rVV10": 2.6, "HSE06-D3(BJ)": 0.4, "rev-vdW-DF2": null, "RPBE": 1.9, "ωB97M-V": 0.1}}, {"celsius": 400, "log10_per_second": {"r²SCAN+rVV10": 2.4, "HSE06-D3(BJ)": 0.6, "rev-vdW-DF2": null, "RPBE": 1.9, "ωB97M-V": 0.3}}]}, {"of": "From the adsorbed complex over the saddle. The molecule can desorb instead, so this doesn't rank gases by how readily they react. The products lie above this saddle, so the whole step can be far slower.", "rates": [{"celsius": 100, "log10_per_second": {"r²SCAN+rVV10": 0.9, "HSE06-D3(BJ)": 1.6, "rev-vdW-DF2": 1.9, "RPBE": 4.7, "ωB97M-V": -0.2}, "spread_in_decades": 2.1}, {"celsius": 200, "log10_per_second": {"r²SCAN+rVV10": 3.4, "HSE06-D3(BJ)": 4.0, "rev-vdW-DF2": 4.2, "RPBE": 6.4, "ωB97M-V": 2.5}, "spread_in_decades": 1.7}, {"celsius": 300, "log10_per_second": {"r²SCAN+rVV10": 5.0, "HSE06-D3(BJ)": 5.5, "rev-vdW-DF2": 5.7, "RPBE": 7.5, "ωB97M-V": 4.3}, "spread_in_decades": 1.4}, {"celsius": 400, "log10_per_second": {"r²SCAN+rVV10": 6.2, "HSE06-D3(BJ)": 6.6, "rev-vdW-DF2": 6.7, "RPBE": 8.3, "ωB97M-V": 5.6}, "spread_in_decades": 1.1}]}, {"of": "Backwards from the path's end over the saddle. The molecule can desorb instead, so this doesn't rank gases by how readily they react.", "rates": [{"celsius": 100, "log10_per_second": {"r²SCAN+rVV10": null, "HSE06-D3(BJ)": null, "rev-vdW-DF2": null, "RPBE": null, "ωB97M-V": 11.9}}]}]}, "notes": ["A separate search over sites and conformers found no product of this equation alone that lies more than 0.05 eV below this path's.", "HSE06-D3(BJ)'s values are less sure, since the program warned of the surface before the step, the saddle and the path's end (dispersion reference change).", "VASP ended with another total moment in the surface before the step, so its values from there aren't repeats of the same electronic state, and are left out."], "states": {"about": "All of these are r²SCAN+rVV10's, unless a key names another method. An atom's number is its place in the cell, and a bonded neighbour is any atom within about 1.3 times the sum of the covalent radii, which at a saddle can be a mere contact. Energies count from the surface before the step, with any arriving gas far away. An imaginary wavenumber is from DFT's curvature along a direction that the optimiser's model gave, so its size is a lower limit. Stiff vibrations are the harmonic ones above 1300 cm⁻¹, of the atoms around the reacting bonds alone. Atoms' moments are Hirshfeld's. A slab's gap and edges are those of the whole thin slab at its k-points, surface states and underside included, so they aren't the material's own. Where a molecule has no bound empty level, its LUMO is a state of its box. The dipole is the whole cell's, and is positive where its positive end is on top.", "in_order": [{"state": "the surface before the step", "is": "a minimum", "lengths_Å": {"Ni112–N116": 2.04, "Ni112–N119": 1.97}, "stiff_vibrations_per_cm": [1313, 1330, 1365, 1571, 2964, 2978, 3652], "bonded_neighbours_Å": {"Ni112": "O105 1.86, O98 2.12, N119 1.97, N116 2.04", "N116": "C117 1.37, C114 1.47, Ni112 2.04", "N119": "C117 1.31, C120 1.46, Ni112 1.97"}, "bader_charges_e": {"Ni112": 1.2, "N116": -1.2, "N119": -1.3}, "moments_muB": {"cell": 2.0, "Ni112": 1.66, "N116": 0.11}, "gap_eV": {"r²SCAN+rVV10": 1.92, "HSE06-D3(BJ)": 3.83}, "band_edges_from_the_vacuum_eV": {"r²SCAN+rVV10": {"highest_filled": -5.18, "lowest_empty": -3.25}, "HSE06-D3(BJ)": {"highest_filled": -5.88, "lowest_empty": -2.05}}, "dipole_e_Å": 0.63}, {"state": "the arriving gas", "is": "a molecule of NH₃", "lengths_Å": {"N140–H141": 1.01}, "stiff_vibrations_per_cm": [1670, 1671, 3475, 3592, 3594], "bonded_neighbours_Å": {"N140": "H143 1.01, H141 1.01, H142 1.01", "H141": "N140 1.01"}, "bader_charges_e": {"N140": -1.05, "H141": 0.35}, "homo_lumo_gap_eV": {"r²SCAN+rVV10": 6.23, "HSE06-D3(BJ)": 6.76}}, {"state": "the adsorbed complex", "is": "a minimum off the path, the lowest that was found with the gas whole, which may lie at another site", "energy_eV": -1.11, "lengths_Å": {"N140–H141": 1.02, "N140–Ni112": 1.91, "H143–Ni112": 2.44}, "bonded_neighbours_Å": {"Ni112": "O105 1.84, N119 1.90, N140 1.91, N116 1.92, C117 2.32", "N140": "H142 1.01, H141 1.02, H143 1.02, Ni112 1.91", "H141": "N140 1.02", "H143": "N140 1.02"}, "bader_charges_e": {"Ni112": 0.96, "N140": -1.07, "H141": 0.41, "H143": 0.46, "sum over the atoms from the gas": 0.19}, "gap_eV": {"r²SCAN+rVV10": 2.26, "HSE06-D3(BJ)": 4.48}, "dipole_e_Å": 0.89, "other_bonds_since_the_reactants": "O98–Ni112 parted"}, {"state": "the path's start", "is": "a minimum", "energy_eV": -0.37, "lengths_Å": {"H141–N116": 2.11, "Ni112–N140": 1.89, "N140–H141": 1.03, "Ni112–N116": 3.01, "Ni112–N119": 1.89}}, {"state": "the saddle", "is": "a saddle", "energy_eV": -0.11, "lengths_Å": {"H141–N116": 1.27, "Ni112–N140": 1.84, "N140–H141": 1.31, "Ni112–N116": 2.93, "Ni112–N119": 1.9}, "angles_deg": {"N140–H141–N116": 157, "Ni112–N116–H141": 47, "H141–N140–Ni112": 90, "N116–Ni112–N140": 59, "N119–Ni112–N140": 90}, "imaginary_wavenumber_per_cm": 1059, "bonded_neighbours_Å": {"Ni112": "N140 1.84, N119 1.90, O105 1.86, O98 2.06", "N116": "H141 1.27, C117 1.35, C114 1.46", "N119": "C117 1.32, C120 1.48, Ni112 1.90", "N140": "H143 1.01, H142 1.02, H141 1.31, Ni112 1.84", "H141": "N116 1.27, N140 1.31"}, "bader_charges_e": {"Ni112": 0.99, "N116": -1.25, "N119": -1.22, "N140": -1.09, "H141": 0.52}, "gap_eV": {"r²SCAN+rVV10": 2.16, "HSE06-D3(BJ)": 4.43}, "dipole_e_Å": 0.82}, {"state": "the path's end", "is": "a minimum", "energy_eV": -0.25, "lengths_Å": {"H141–N116": 1.05, "Ni112–N140": 1.83, "N140–H141": 1.81, "Ni112–N116": 2.94, "Ni112–N119": 1.9}, "bonded_neighbours_Å": {"Ni112": "N140 1.83, N119 1.90, O105 1.85, O98 2.11", "N116": "H141 1.05, C117 1.37, C114 1.47", "N119": "C117 1.31, C120 1.48, Ni112 1.90", "N140": "H143 1.02, H142 1.02, Ni112 1.83", "H141": "N116 1.05"}, "bader_charges_e": {"Ni112": 0.95, "N116": -1.23, "N119": -1.22, "N140": -1.07, "H141": 0.49}, "gap_eV": {"r²SCAN+rVV10": 2.16, "HSE06-D3(BJ)": 4.33}, "dipole_e_Å": 0.88}, {"state": "the surface after the step", "is": "a minimum", "lengths_Å": {"Ni112–N140": 1.8}, "stiff_vibrations_per_cm": [1561, 3483, 3574, 3692], "bonded_neighbours_Å": {"Ni112": "O105 1.79, O98 2.09, N140 1.80", "N140": "H143 1.01, H142 1.01, Ni112 1.80"}, "bader_charges_e": {"Ni112": 1.15, "N140": -1.21}, "moments_muB": {"cell": 2.0, "Ni112": 1.6, "N140": 0.17, "O105": 0.12}, "gap_eV": {"r²SCAN+rVV10": 2.22, "HSE06-D3(BJ)": 4.14}, "band_edges_from_the_vacuum_eV": {"r²SCAN+rVV10": {"highest_filled": -6.23, "lowest_empty": -4.01}, "HSE06-D3(BJ)": {"highest_filled": -7.06, "lowest_empty": -2.92}}, "dipole_e_Å": 0.09}, {"state": "the leaving gas", "is": "a molecule of C₈H₁₈N₂", "lengths_Å": {"H141–N116": 1.01}, "stiff_vibrations_per_cm": [1349, 1366, 1513, 1669, 2943, 3055, 3608], "bonded_neighbours_Å": {"N116": "H141 1.01, C117 1.37, C114 1.46", "N119": "C117 1.28, C120 1.45", "H141": "N116 1.01"}, "bader_charges_e": {"N116": -1.21, "N119": -1.26, "H141": 0.38}, "homo_lumo_gap_eV": {"r²SCAN+rVV10": 4.92, "HSE06-D3(BJ)": 5.2}}]}, "structures": {"about": "Positions in Å of the reacting groups and the atoms that hold them, with the vacuum along +z. The slab is periodic in its plane, so two bonded atoms may be printed a cell apart. The minima and saddles are r²SCAN+rVV10's.", "the path's start": "O98 1.57 11.52 13.73; O105 4.50 11.38 14.07; Ni112 3.01 11.82 15.12; C113 1.93 16.73 16.13; C114 1.84 15.58 17.13; C115 2.97 15.68 18.15; N116 1.92 14.31 16.42; C117 1.34 13.22 16.92; C118 0.38 13.34 18.09; N119 1.60 12.04 16.37; C120 0.86 10.82 16.74; C121 -0.54 10.79 16.12; C122 1.65 9.57 16.34; H123 1.97 17.69 16.66; H124 2.83 16.63 15.53; H125 1.07 16.75 15.47; H126 0.89 15.68 17.67; H127 2.95 14.85 18.86; H128 3.94 15.67 17.64; H129 2.91 16.61 18.73; H130 0.00 12.38 18.43; H131 0.87 13.83 18.93; H132 -0.47 13.96 17.81; H133 0.77 10.78 17.83; H134 -1.09 9.91 16.47; H135 -0.48 10.74 15.04; H136 -1.11 11.68 16.39; H137 1.75 9.48 15.26; H138 2.65 9.57 16.79; H139 1.13 8.68 16.70; N140 4.22 12.51 16.38; H141 3.84 13.44 16.57; H142 4.27 11.98 17.25; H143 5.15 12.55 15.96", "the saddle": "O98 1.62 11.34 13.80; O105 4.54 11.24 13.98; Ni112 3.16 11.71 15.13; C113 3.56 16.48 16.21; C114 2.81 15.54 17.14; C115 3.57 15.38 18.46; N116 2.65 14.25 16.48; C117 1.69 13.38 16.84; C118 0.56 13.83 17.71; N119 1.77 12.15 16.35; C120 0.85 11.09 16.82; C121 -0.49 11.08 16.09; C122 1.54 9.73 16.71; H123 3.76 17.44 16.69; H124 4.53 16.04 15.93; H125 3.00 16.66 15.29; H126 1.83 15.99 17.35; H127 3.06 14.69 19.14; H128 4.57 14.99 18.26; H129 3.68 16.34 18.97; H130 -0.16 13.05 17.93; H131 0.93 14.24 18.66; H132 0.03 14.64 17.20; H133 0.67 11.26 17.88; H134 -1.21 10.46 16.64; H135 -0.40 10.65 15.09; H136 -0.92 12.08 16.00; H137 1.75 9.48 15.67; H138 2.48 9.71 17.26; H139 0.88 8.96 17.11; N140 4.40 12.44 16.28; H141 3.69 13.54 16.35; H142 4.44 11.93 17.16; H143 5.32 12.40 15.85", "the path's end": "O98 1.62 11.37 13.79; O105 4.55 11.18 13.95; Ni112 3.21 11.64 15.15; C113 3.73 16.40 16.19; C114 2.93 15.50 17.13; C115 3.69 15.25 18.43; N116 2.68 14.23 16.42; C117 1.74 13.32 16.83; C118 0.61 13.83 17.66; N119 1.84 12.10 16.38; C120 0.87 11.06 16.82; C121 -0.46 11.12 16.07; C122 1.51 9.69 16.70; H123 3.97 17.34 16.69; H124 4.67 15.92 15.91; H125 3.17 16.62 15.28; H126 1.97 15.97 17.33; H127 3.14 14.59 19.10; H128 4.65 14.79 18.21; H129 3.86 16.19 18.95; H130 -0.11 13.06 17.92; H131 0.98 14.29 18.58; H132 0.08 14.61 17.10; H133 0.67 11.23 17.89; H134 -1.21 10.53 16.60; H135 -0.37 10.69 15.07; H136 -0.84 12.14 15.97; H137 1.73 9.45 15.66; H138 2.43 9.62 17.27; H139 0.81 8.93 17.08; N140 4.50 12.18 16.32; H141 3.56 13.72 16.19; H142 4.35 11.73 17.22; H143 5.38 11.81 15.96"}, "notes_on_the_results": {"doubts": ["The path was built on another form of the surface, to which the potential relaxed it. In DFT that lies 0.19 eV above the prepared one, whose place it takes as the reference.", "The search met a form of the surface 0.21 eV below the one that it began from, and energies count from the lower. A state that doesn't share that form may be too high by about as much.", "The path's start lies 0.74 eV above the adsorbed complex. No path up to it was converged, so a higher saddle may lie there. Or a much easier way may start from that complex.", "Another proposed path, which might be lower, came to nothing in DFT. The path has a hump, at which no saddle was found.", "The total spin changes between the reactants apart and the path's start. The crossing between the spin states wasn't calculated, and may lie higher or slow the step.", "The total spin changes between the path's end and the products apart. The crossing between the spin states wasn't calculated, and may lie higher or slow the step.", "The total spin changes between the reactants apart and the adsorbed complex. The crossing between the spin states wasn't calculated, and may lie higher or slow the step.", "The path starts where Ni112–N116 parted already. No path up to there was converged, so a higher saddle may come first.", "The program warned of the electronic state or energy of the surface after the step (changed spin)."]}, "run_times": ["search for the lowest product with the learned potential PET-MAD and D3(BJ), 2 runs (143 to 167 atoms): 798 to 1,120 s each on 16 vCPUs (AMD EPYC).", "first guesses at the step's saddles with the learned potential PET-MAD and D3(BJ), 2 runs (143 to 167 atoms): 682 to 899 s each on 16 vCPUs (AMD EPYC, Intel Xeon).", "relaxations with a learned potential, and not DFT, 3 runs (115 to 143 atoms): 24 to 47 s each on one shared H100.", "checks of the proposed structures with the learned potential PET-MAD and D3(BJ), 3 runs (143 to 167 atoms): 421 to 4,242 s each on 8 vCPUs (AMD EPYC, Intel Xeon).", "r²SCAN+rVV10 relaxation in our DFT code, with the learned potential PET-MAD choosing the steps, 23 runs (112 to 143 atoms): 32 to 2,061 s each on 16 vCPUs (AMD EPYC, Intel Xeon, Intel Xeon 6975P-C).", "r²SCAN+rVV10 single point in our DFT code, with a search for lower electronic states, 26 runs (112 to 143 atoms): 43 to 518 s each on 16 vCPUs (AMD EPYC, AMD EPYC 9755, Intel Xeon, Intel Xeon 6975P-C).", "r²SCAN+rVV10 relaxation of a molecule in our DFT code, with the learned potential PET-MAD choosing the steps (55 atoms): 195 s on 16 vCPUs (AMD EPYC).", "r²SCAN+rVV10 single point of a molecule in our DFT code, with a search for lower electronic states (55 atoms): 67 s on 16 vCPUs (AMD EPYC).", "search for the step's paths with the learned potential PET-MAD and D3(BJ) (143 atoms): 12,088 s on 16 vCPUs (AMD EPYC).", "searches for saddles and their ends with a learned potential, and not DFT, 3 runs (143 atoms): 31 to 236 s each on one shared H100.", "r²SCAN+rVV10 relaxation of a molecule in our DFT code, with the learned potential PET-MAD choosing the steps, 3 runs (4 to 28 atoms): 14 to 73 s each on 8 vCPUs (AMD EPYC).", "r²SCAN+rVV10 single point of a molecule in our DFT code, with a search for lower electronic states, 5 runs (4 to 28 atoms): 15 to 93 s each on 8 vCPUs (AMD EPYC, AMD EPYC 9755).", "r²SCAN+rVV10 search for saddles and their ends in our DFT code, with the learned potential PET-MAD choosing the steps, 8 runs (143 atoms): 1,096 to 39,553 s each on 16 vCPUs (AMD EPYC, Intel Xeon).", "rev-vdW-DF2 single point of a molecule in our DFT code, with a search for lower electronic states, 2 runs (4 to 28 atoms): 10 to 62 s each on 8 vCPUs (AMD EPYC, Intel Xeon).", "RPBE single point of a molecule in our DFT code, with a search for lower electronic states, 2 runs (4 to 28 atoms): 6 to 24 s each on 8 vCPUs (AMD EPYC, Intel Xeon).", "HSE06-D3(BJ) single point of a molecule in our DFT code, with a search for lower electronic states (4 atoms): 11 s on 8 vCPUs (AMD EPYC).", "ωB97M-V single point of a molecule in our DFT code, with a search for lower electronic states (4 atoms): 31 s on 8 vCPUs (AMD EPYC).", "HSE06-D3(BJ) single point of a molecule in our DFT code, with a search for lower electronic states (28 atoms): 18 s on one H100.", "ωB97M-V single point of a molecule in our DFT code, with a search for lower electronic states (28 atoms): 17 s on one H100.", "rev-vdW-DF2 single point in our DFT code, with a search for lower electronic states (139 atoms): 192 s on 16 vCPUs (Intel Xeon).", "RPBE single point in our DFT code, with a search for lower electronic states (139 atoms): 109 s on 16 vCPUs (Intel Xeon).", "HSE06-D3(BJ) single point in our DFT code, with a search for lower electronic states (139 atoms): 20 s on one H100.", "ωB97M-V single point in our DFT code, with a search for lower electronic states (139 atoms): 50 s on one H100.", "rev-vdW-DF2 single points on 4 structures in our DFT code, with a search for lower electronic states (143 atoms): 403 s on 16 vCPUs (AMD EPYC).", "RPBE single points on 4 structures in our DFT code, with a search for lower electronic states (143 atoms): 235 s on 16 vCPUs (AMD EPYC).", "HSE06-D3(BJ) single points on 4 structures in our DFT code, with a search for lower electronic states (143 atoms): 119 s on one H100.", "ωB97M-V single points on 4 structures in our DFT code, with a search for lower electronic states (143 atoms): 237 s on one H100.", "r²SCAN+rVV10 single points on 4 structures in our DFT code, with a search for lower electronic states (143 atoms): 1,081 s on 16 vCPUs (AMD EPYC).", "r²SCAN+rVV10 force constants by finite differences in our DFT code, 5 runs (115 to 143 atoms): 1,002 to 1,530 s each on 16 vCPUs (AMD EPYC, Intel Xeon, Intel Xeon 6975P-C).", "r²SCAN+rVV10 force constants by finite differences in our DFT code, 2 runs (4 to 28 atoms): 44 to 804 s each on 8 vCPUs (AMD EPYC, AMD EPYC 9755)."]}